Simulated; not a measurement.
{"formula": "V12Sn3P", "space_group": "Pmmm", "property": "altermagnetism and spin splitting", "method": {"name": "r²SCAN", "program": "dft", "known_error": "Its classing of a given order agreed with a second analysis for all 137 antiferromagnets in our tests, so it is as sure as the calculated order and structure."}, "notes": ["In the calculated order, spins are opposed in all of the V1–V1 pairs at 2.40 Å and in all of the V3–V3 pairs at 2.47 Å. An element's sites are numbered as they come in the structure. The real crystal's pattern can be another.", "The values leave out spin–orbit coupling.", "The remaining notes are on the crystal's structure and ground state.", "r²SCAN can give a metal moments that are too large, or that the real one lacks, and can choose the wrong order."], "caution": "The crystal's structure or ground state is in some doubt; see the notes after the results.", "values": {"is_altermagnet": false, "largest_spin_moment_within_a_sphere_μB": 1.19}, "structure": {"cell": {"a": 4.865, "b": 4.875, "c": 9.814}, "sites": [["V", "2m", 0, 0.2465, 0], ["V", "2n", 0, 0.2664, 0.5], ["V", "2s", 0.5, 0, 0.1259], ["V", "2s", 0.5, 0, 0.3844], ["V", "4x", 0.2621, 0.5, 0.2688], ["Sn", "1f", 0.5, 0.5, 0], ["Sn", "2q", 0, 0, 0.2535], ["P", "1h", 0.5, 0.5, 0.5]], "relaxed_in": "r²SCAN", "starting_structure": "a calculated one, made by putting other elements into a structure from the Materials Project or the Crystallography Open Database and relaxing it with the learned potential PET-OMat"}, "ground_state": {"method": "r²SCAN", "program": "dft", "energy_above_hull_meV_per_atom": 61, "magnetic_order": "antiferromagnetic"}, "notes_on_the_results": {"notes": ["It isn't an altermagnet, since an inversion takes one spin's atoms to the other's, which makes the two spins' bands the same at every k-point. None of the orders that were searched is one.", "The remaining notes are on the crystal's structure and ground state.", "In its magnetic order, a distortion strains the crystal by up to 0.7% and shifts atoms by up to 0.07 Å, which is averaged out in the structure that is given."]}}